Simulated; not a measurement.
{"formula": "La4CuN2", "space_group": "Cmcm", "property": "relaxed structure and formation energy", "method": {"name": "r²SCAN", "program": "dft", "known_error": "On compounds other than oxides and halides in our tests, it missed measured formation enthalpies by 0.06 eV per atom and volumes by 1.6% on average. Its competing phases and elements may have used any of our builds. Put on one zero, their energies agreed within 0.13 meV per atom in nine of ten, but about one magnetic run in fifty ended in another state."}, "notes": ["A learned potential took the relaxation's first steps, and DFT finished it. No distortion of lower symmetry was looked for, except any that an order of spins or orbitals brings, so the crystal may be unstable against one.", "The hull is built from a list of measured and predicted phases of these elements, in the same method. Most of those were relaxed by a learned potential and then loosely by DFT, which in a few left the potential's cell as it was.", "In our tests the cohesive energies of 22 transition metals missed by 0.4 eV per atom on average, and a compound carries its elements' errors in proportion.", "The states at the Fermi level are averaged over about 0.1 eV.", "A label such as La1 counts that element's sites, in the structure's order.", "The formation energy is relative to double hcp La, fcc Cu and N₂ molecules.", "Our list of phases has no other structure of this formula, so none was compared.", "r²SCAN can give a metal moments that are too large, or that the real one lacks, and can choose the wrong order."], "caution": "Some of these results are doubtful; see the notes after them.", "structure": {"cell": {"a": 3.746, "b": 12.619, "c": 13.652}, "sites": [["La", "4a", 0, 0, 0], ["La", "4c", 0, 0.4345, 0.25], ["La", "8f", 0, 0.2638, 0.6098], ["Cu", "4c", 0, 0.1078, 0.25], ["N", "8f", 0, 0.3592, 0.0499]], "relaxed_in": "r²SCAN", "before_relaxation": {"source": "a calculated one from the Alexandria database", "space_group": "Cmcm", "cell": {"a": 3.799, "b": 12.544, "c": 13.368}, "sites": [["La", "4a", 0, 0, 0], ["La", "4c", 0, 0.4297, 0.25], ["La", "8f", 0, 0.2686, 0.6082], ["Cu", "4c", 0, 0.1049, 0.25], ["N", "8f", 0, 0.3592, 0.0563]]}}, "values": {"formation_energy_eV_per_atom": -0.856, "energy_above_hull_meV_per_atom": 86, "cohesive_energy_eV_per_atom": 5.03, "band_gap_eV": 0.0, "states_at_fermi_level_per_eV_per_atom": 0.61, "unenhanced_sommerfeld_coefficient_mJ_per_K2_per_mol_of_atoms": 1.45, "density_g_per_cm3": 6.66, "volume_Å3_per_atom": 23.05, "magnetic_order": "ferromagnetic", "kind_of_order_is_decided_in_this_method": false, "net_moment_μB_per_formula_unit": 0.94, "dimensions_of_bonding": 3, "is_polar": false, "nearest_neighbours_Å": {"La–N": 2.49, "La–Cu": 2.88}, "neighbours": {"La1": "4 N at 2.67 Å, 12 La at 3.65 to 3.98 Å and 2 Cu at 3.67 Å", "La2": "2 Cu at 2.88 Å, 2 N at 2.89 Å and 10 La (4 at 3.67, 2 at 3.75 and 4 at 3.98 Å)", "La3": "3 N (1 at 2.49 and 2 at 2.57 Å), 2 Cu at 3.13 Å and 10 La at 3.55 to 3.83 Å", "Cu": "8 La (2 at 2.88, 4 at 3.13 and 2 at 3.67 Å)", "N": "6 La at 2.49 to 2.89 Å [NLa₆ octahedron, uneven bonds, angles 84 to 96°]"}, "shortest_distances_of_other_pairs_Å": {"Cu–Cu": 3.75}, "lowest_mixture_of_other_formulas": [{"formula": "La3CuN", "space_group": "Pnma", "share_of_atoms": 0.51, "formation_energy_eV_per_atom": -0.701, "structure_is_by_analogy": true}, {"formula": "La4N3", "space_group": "R-3m", "share_of_atoms": 0.429, "formation_energy_eV_per_atom": -1.336, "structure_is_from": "OQMD"}, {"formula": "LaCu2", "space_group": "P6/mmm", "share_of_atoms": 0.061, "formation_energy_eV_per_atom": -0.195, "structure_is_from": "the Materials Project"}], "energy_above_that_mixture_meV_per_atom": 86}, "notes_on_the_results": {"notes": ["Through its 4 N, La1 shares edges with 4 La, and corners with 12 La (La–N–La 91 to 175°). Through its 2 N, La2 shares corners with 10 La (La–N–La 84 to 170°). Through its 3 N, La3 shares edges with 3 La, and corners with 9 La (La–N–La 84 to 175°). That count leaves out Cu.", "The magnetic order is undecided, since the lowest states are too close to rank with confidence."]}, "run_times": {"relaxation_and_ground_state": ["The learned potential PET-MAD, first guess at the structure, which DFT may not use (14 atoms): 14 s on 4 vCPUs (AMD EPYC).", "r²SCAN single point, 2 runs (14 atoms): 37 s (180 k-points, light settings) and 79 s (40 k-points, spin-polarised) on 4 vCPUs (Intel Xeon).", "r²SCAN single point, 11 runs: from 12 s (14 atoms, 180 k-points, spin-polarised, light settings) to 1.9 min (28 atoms, 90 k-points, spin-polarised, light settings) on 16 vCPUs, summing to 6.8 min.", "r²SCAN relaxation, 4 runs: from 18 s (14 atoms, 324 k-points, 5 steps) to 88 s (28 atoms, 60 k-points, spin-polarised, 4 steps) on 16 vCPUs, summing to 3.1 min.", "r²SCAN single point with band energies (14 atoms, 320 k-points, bands at 150 k-points, spin-polarised): 39 s on 16 vCPUs (AMD EPYC).", "Together these used 3.0 vCPU-hours."]}}